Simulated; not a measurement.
{"formula": "Sr2Ru2Ge2N", "space_group": "C2/m", "property": "surface energy and work function", "of": {"face": "(1 0 0)", "termination": "half a plane of N, with Sr at 0.54 Å beneath it as cut"}, "method": {"name": "r²SCAN on a slab", "program": "dft", "known_error": "In our r²SCAN tests, work functions were 0.2 eV too low on average and up to 0.7 (37 faces of 16 crystals), and five elements' mean surface energies within 21% of measurement; compounds' are untested."}, "notes": ["The surface stress is rough: in our test on one face of a metal, it went from 0.8 to 1.9 N/m with the mesh and the thickness.", "The cut leaves half of one plane on each side, and a face that ends in a whole plane can have very different values.", "The cut breaks 13.3 Sr–Ge (3.33 Å), 13.3 Sr–Ru (3.25 Å), 6.7 Sr–N (2.80 Å) and 3.3 Ru–N (1.86 Å) bonds per nm², for the two new faces together.", "The slab is bare and stoichiometric. A learned potential (PET-OMat) chose its cut and starting positions, from which r²SCAN relaxed it. A reconstruction may have been missed, and no other thickness was tried."], "values": {"surface_energy_J_per_m2": 1.14, "work_function_eV": 2.36, "tensile_surface_stress_averaged_over_directions_N_per_m": 0.5, "outer_atoms_move_out_from_slab_middle_A": {"N": -0.52}}, "structure": {"cell": {"a": 11.524, "b": 4.092, "c": 7.339, "beta": 125.4}, "sites": [["Sr", "4i", 0.4423, 0, 0.6986], ["Ru", "4i", 0.1832, 0, 0.0708], ["Ge", "4i", 0.1835, 0, 0.736], ["N", "2a", 0, 0, 0]], "relaxed_in": "r²SCAN", "starting_structure": "a calculated one from the Alexandria database", "slab": {"atoms": 42, "thickness_A": 14.1, "surface_cell": {"a": 7.34, "b": 8.18, "gamma": 90.0}}}, "ground_state": {"method": "r²SCAN", "program": "dft", "energy_above_hull_meV_per_atom": 0, "magnetic_order": "none"}, "notes_on_the_results": {"notes": ["Another cut of this face gives 1.2 J/m², as the mean of its two sides."]}, "run_times": {"this_property": ["The learned potential PET-OMat, first guess at the structure, which DFT may not use (7 atoms): 10 s on 4 vCPUs (AMD EPYC).", "The learned potential PET-OMat, screening and relaxations of candidate slabs, 3 runs (at most 112 atoms): from 41 s (1 face) to 2.8 min (15 faces) on 16 vCPUs, summing to 4.1 min.", "r²SCAN relaxation in a fixed cell, 5 runs (cell with vacuum): from 28 s (21 atoms, 45 k-points, 5 steps) to 1.9 min (42 atoms, 25 k-points, 8 steps) on 16 vCPUs, summing to 4.5 min.", "r²SCAN single point, 10 runs: from 15 s (7 atoms, 1,568 k-points) to 61 s (42 atoms, 56 k-points, cell with vacuum) on 16 vCPUs (AMD EPYC), summing to 6.2 min.", "Together these used 4.0 vCPU-hours.", "These runs were for 5 cuts of its faces together."]}}